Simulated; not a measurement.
{"formula": "Hf2RuAu3", "space_group": "P4mm", "property": "electric field gradients and quadrupole couplings", "method": {"name": "r²SCAN", "program": "dft", "known_error": "These runs use's own PAW data, which differ from the ground state's."}, "notes": ["The gradients are for atoms at rest. Vzz is the tensor's principal value of largest size. A coupling is the size of eQVzz/h, for the isotope's tabulated quadrupole moment Q (Stone, IAEA, INDC(NDS)-0833, 2021). A site's number counts its element's sites in the structure's order.", "Spin–orbit coupling is left out, which can move the gradients at and beside Hf and Au. In our tests it moved some heavy elements' by next to nothing, and Bi's in Bi₂Se₃ by over half."], "caution": "Some of these results are doubtful; see the notes after them.", "values": {"sites": {"Hf1": {"Vzz_1e21_V_per_m2": -7.0, "asymmetry": 0.0, "isotope": "177Hf", "quadrupole_coupling_size_MHz": 570, "highest_NQR_line_MHz": 122}, "Hf2": {"Vzz_1e21_V_per_m2": 6.45, "asymmetry": 0.0, "isotope": "177Hf", "quadrupole_coupling_size_MHz": 526, "highest_NQR_line_MHz": 113}, "Ru": {"Vzz_1e21_V_per_m2": -18.0, "asymmetry": 0.0, "isotope": "101Ru", "quadrupole_coupling_size_MHz": 200, "highest_NQR_line_MHz": 60.0}, "Au1": {"Vzz_1e21_V_per_m2": -20.8, "asymmetry": 0.0, "Vzz_axis": "along c (along its bonds to Hf and Ru)", "isotope": "197Au", "quadrupole_coupling_size_MHz": 275, "highest_NQR_line_MHz": 137}, "Au2": {"Vzz_1e21_V_per_m2": -12.1, "asymmetry": 0.0, "Vzz_axis": "along c (along its bonds to Au and Hf)", "isotope": "197Au", "quadrupole_coupling_size_MHz": 161, "highest_NQR_line_MHz": 80.3}, "Au3": {"Vzz_1e21_V_per_m2": -15.0, "asymmetry": 0.0, "Vzz_axis": "along c (along its bonds to Au and Hf)", "isotope": "197Au", "quadrupole_coupling_size_MHz": 199, "highest_NQR_line_MHz": 99.3}}}, "structure": {"cell": {"a": 3.492, "c": 8.739}, "sites": [["Hf", "1a", 0, 0, 0], ["Hf", "1b", 0.5, 0.5, 0.4775], ["Ru", "1a", 0, 0, 0.3264], ["Au", "1a", 0, 0, 0.6557], ["Au", "1b", 0.5, 0.5, 0.1538], ["Au", "1b", 0.5, 0.5, 0.828]], "relaxed_in": "r²SCAN", "starting_structure": "a calculated one from the Open Quantum Materials Database"}, "ground_state": {"method": "r²SCAN", "program": "dft", "energy_above_hull_meV_per_atom": 56, "magnetic_order": "none"}, "notes_on_the_results": {"notes": ["By Löwdin's projections in the DFT code, Au1's d orbitals hold 9.59 electrons, and dxy + dx²−y² − (dxz + dyz)/2 − dz² is +0.03, with z along the axis of Vzz; Au2's d orbitals hold 9.49 electrons, and dxy + dx²−y² − (dxz + dyz)/2 − dz² is +0.03, with z along the axis of Vzz; Au3's d orbitals hold 9.57 electrons, and dxy + dx²−y² − (dxz + dyz)/2 − dz² is +0.02, with z along the axis of Vzz. These counts move charge from anions to cations, so they compare only between sites with like neighbours, and to about 0.03 electron. A positive imbalance makes Vzz more positive, but uneven p orbitals, which aren't counted, often outweigh it.", "The gradient at Au1, Au2 and Au3 is less sure than the known error says. Those of linear gold(I) were 11 to 38% too small, and those of square-planar gold(III) up to 1.9 mm/s off, most of all where the measured one is near zero.", "At Hf1, Hf2 and Ru, a coarser mesh of k-points may change the gradient by up to a quarter, or by 0.04 × 10²¹ V/m² where it is small."]}, "run_times": {"this_property": ["r²SCAN single point with electric field gradients (6 atoms, 3,888 k-points): 1.9 min on 4 vCPUs (Intel Xeon).", "r²SCAN single point with electric field gradients on a coarser k-mesh as a check (6 atoms, 1,620 k-points): 93 s on 4 vCPUs (Intel Xeon).", "r²SCAN single point (6 atoms, 784 k-points): 44 s on 4 vCPUs (AMD EPYC).", "Together these used 17 vCPU-minutes."]}}